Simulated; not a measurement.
{"formula": "K2Mn(SO4)2·2H2O", "space_group": "P-1", "property": "relaxed structure and ground state", "method": {"name": "RPBE", "program": "dft", "in_general": "The crystal is relaxed with density functional theory in a plane-wave PAW code, using RPBE, a GGA functional, with spin. DFT starts from a learned potential's guess (PET-MAD or PET-OMat) where that lies near the starting structure, and from the starting structure too where the guess goes far. A few collinear magnetic orders are tried wherever a moment survives, and the relaxation keeps the starting symmetry unless such an order lowers it. All this is at 0 K, for perfectly ordered crystals, without zero-point energy, spin–orbit coupling, a Hubbard U or long-range dispersion forces."}, "caution": "Some of these results are doubtful; see the notes after them.", "values": {"volume_Å3_per_atom": 14.48, "density_g_per_cm3": 2.18, "formation_energy_eV_per_atom": -1.358, "band_gap_eV": 3.07, "least_direct_gap_eV": 3.07, "magnetic_order": "antiferromagnetic", "net_spin_moment_μB_per_formula_unit": 0.0, "largest_atomic_spin_moment_μB": 4.22}, "structure": {"cell": {"a": 6.994, "b": 7.649, "c": 11.421, "alpha": 78.43, "beta": 68, "gamma": 78.93}, "sites": [["K", "2i", 0.2479, 0.2835, 0.1452], ["K", "2i", 0.2491, 0.696, 0.4155], ["Mn", "2i", 0.2564, 0.015, 0.7514], ["H", "2i", 0.1638, 0.3127, 0.8525], ["H", "2i", 0.1955, 0.6744, 0.8548], ["H", "2i", 0.3118, 0.6806, 0.7041], ["H", "2i", 0.4015, 0.2658, 0.8393], ["S", "2i", 0.2281, 0.7892, 0.0619], ["S", "2i", 0.308, 0.21, 0.442], ["O", "2i", 0.1491, 0.3342, 0.3967], ["O", "2i", 0.0839, 0.9194, 0.1501], ["O", "2i", 0.1054, 0.6586, 0.0454], ["O", "2i", 0.199, 0.117, 0.5742], ["O", "2i", 0.187, 0.7304, 0.7714], ["O", "2i", 0.3044, 0.2722, 0.7939], ["O", "2i", 0.3367, 0.8916, 0.9337], ["O", "2i", 0.4102, 0.0686, 0.3524], ["O", "2i", 0.4696, 0.3135, 0.4424], ["O", "2i", 0.3877, 0.686, 0.1169]], "relaxed_in": "RPBE", "starting_structure": "a measured one from the Crystallography Open Database", "before_relaxation": {"space_group": "P-1", "cell": {"a": 6.574, "b": 7.332, "c": 10.7, "alpha": 72.89, "beta": 73.91, "gamma": 69.77}, "sites": [["K", "2i", 0.2094, 0.2512, 0.0997], ["K", "2i", 0.265, 0.734, 0.4267], ["Mn", "2i", 0.2475, 0.0274, 0.7495], ["H", "2i", 0.181, 0.409, 0.7205], ["H", "2i", 0.271, 0.668, 0.841], ["H", "2i", 0.335, 0.685, 0.718], ["H", "2i", 0.337, 0.327, 0.7836], ["S", "2i", 0.254, 0.7761, 0.0755], ["S", "2i", 0.2665, 0.2269, 0.4162], ["O", "2i", 0.0743, 0.3671, 0.363], ["O", "2i", 0.1087, 0.8808, 0.1824], ["O", "2i", 0.1417, 0.6583, 0.0441], ["O", "2i", 0.1894, 0.1053, 0.5476], ["O", "2i", 0.238, 0.7229, 0.7717], ["O", "2i", 0.2877, 0.3141, 0.7306], ["O", "2i", 0.3091, 0.9291, 0.9554], ["O", "2i", 0.3931, 0.089, 0.3244], ["O", "2i", 0.412, 0.3316, 0.4296], ["O", "2i", 0.4595, 0.6484, 0.1208]]}}, "measured": ["The calculation began from the structure of COD 8103745 (Zeitschrift für Kristallographie 217, 242, 2002)."], "notes_on_the_results": {"notes": ["Relaxed K₂Mn(SO₄)₂·2H₂O: space group P-1, 38 atoms in the primitive cell, 14.48 Å³ per atom, 2.18 g/cm³", "Neighbours: K1 has 8 O at 2.78 to 3.33 Å [1 more O at 3.78 Å]. K2 has 8 O at 2.83 to 3.19 Å [1 more O at 3.64 Å]. Mn has 6 O at 2.17 to 2.33 Å [MnO₆ octahedron, angles 81 to 99°]. H1, H3 and H4 have 1 O at 0.99 Å, and face 1 O at 1.79 to 1.84 Å (O–H···O 157 to 168°). H2 has 1 O at 0.98 Å, and faces 1 O at 2.01 Å (O–H···O 153°). S1 and S2 have 4 O at 1.49 to 1.52 Å. O1 has 1 S at 1.49 Å and 3 K (1 at 2.78, 1 at 2.83 and 1 at 3.05 Å). O2 and O4 have 1 S at 1.51 Å, 1 Mn at 2.17 to 2.22 Å (S–O–Mn 138 to 139°) and 1 K at 3.15 to 3.19 Å. O3 has 1 S at 1.52 Å and 1 K at 2.99 Å. O5 and O6 have 2 H at 0.98 to 0.99 Å (107 to 108° apart), 1 Mn at 2.23 to 2.27 Å and 1 K at 2.84 to 3.16 Å. O7 has 1 S at 1.51 Å, 1 Mn at 2.33 Å (S–O–Mn 136°) and 1 K at 2.84 Å. O8 has 1 S at 1.52 Å, 1 Mn at 2.22 Å (S–O–Mn 130°) and 2 K at 3.05 and 3.12 Å. O9 has 1 S at 1.50 Å and 2 K at 2.97 and 3.05 Å. O10 has 1 S at 1.50 Å and 3 K (1 at 3.12, 1 at 3.19 and 1 at 3.33 Å). The shortest K–S distance is 3.49 Å.", "DFT ends in this structure both from the starting structure and from a learned potential's guess.", "Formation energy: −1.358 eV per atom, from bcc K (space group Im-3m), α-Mn (space group I-43m, taken as ferrimagnetic, unlike the real metal), H₂ molecules, orthorhombic S₈ (space group Fddd) and O₂ molecules.", "Magnetism: antiferromagnetic, with no net moment. Spins are opposed in all of the Mn–Mn pairs at 5.45 Å and in all at 5.50 Å. The spins form alternating (001) layers, 5.3 Å apart. The moments within atomic spheres, whose radii are about 0.4 of each atom's shortest bond and so grow with it, are Mn ±4.22 μB.", "This is the lowest state found from 21 collinear starts. On the structure relaxed from parallel spins, rougher runs with fewer k-points give the states these energies in meV per Mn, by the share of Mn–Mn pairs that are opposed: all at 5.45 Å, all at 5.50 Å, all at 6.99 Å and all at 7.65 Å, −3.5; all at 5.45 Å, all at 5.50 Å, none at 6.99 Å and all at 7.65 Å, −3.5; this order (all at 5.45 Å, all at 5.50 Å, none at 6.99 Å and none at 7.65 Å), −3.4; all at 5.45 Å, all at 5.50 Å, all at 6.99 Å and none at 7.65 Å, −3.4; parallel, 0. With the full k-points, and relaxed only where that promised a gain, this state lies 3.4 meV per Mn below parallel spins. Relaxing this order promised next to no gain, so its structure is the one to which the parallel start relaxed. The order that is lowest in the list has no final run to set against this one, so the pattern of the opposed spins is in doubt. The list leaves out further states, from −2.3 up.", "Band gap (RPBE): 3.07 eV, direct, at the zone-boundary point k = (0.5, 0.5, 0). The conduction bands are as low at the zone-boundary point k = (0.5, 0.5, 0.5), to within 0.01 eV. Here k is in the reciprocal axes of the conventional cell."], "on_the_method": {"caveats": ["Relaxing this order promised next to no gain, so its structure is the one to which the parallel start relaxed. The order that is lowest in the list has no final run to set against this one, so the pattern of the opposed spins is in doubt."]}}, "run_times": {"this_calculation": ["The learned potential PET-OMat, first guess at the structure, which DFT may not use (38 atoms): 15 s on 4 vCPUs (Intel Xeon).", "RPBE single point, 33 runs (spin-polarised): from 7 s (38 atoms, 12 k-points, light settings) to 59 s (76 atoms, 24 k-points, light settings) on 16 vCPUs, summing to 8.7 min.", "RPBE relaxation, 6 runs (38 atoms, spin-polarised): from 19 s (18 k-points, 2 steps) to 2.3 min (24 k-points, 15 steps) on 16 vCPUs, summing to 4.8 min.", "RPBE single point with band energies, 2 runs (38 atoms, 72 k-points, spin-polarised): 63 s (bands at 82 k-points) and 64 s (bands at 60 k-points) on 16 vCPUs (AMD EPYC).", "Together these used 4.2 vCPU-hours."]}}